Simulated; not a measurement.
{"formula": "Hf4PdN2", "space_group": "Cmcm", "property": "Bader charges", "method": {"name": "r²SCAN, with Bader's analysis of the density", "program": "our DFT code", "known_error": "In our tests on over 100 crystals, our DFT code's and VASP's mean charges of an element differed by 0.01 e in the median, and by about 0.3 e at most, in perchlorates, where our DFT code's match a calculation with all the electrons."}, "notes": ["Sites are numbered by element in the order of the structure's list, and are given only where an element's atoms differ by 0.05 e or more.", "A Bader charge is not an oxidation state: in a salt it's usually smaller, and in an alloy it also counts how the atoms share the space.", "Our own script averages the atoms' charges, and gives any maximum of the density on a bond between two like atoms of a non-metal or metalloid to those atoms.", "Electrons between the atoms, as in an electride, count as an atom's unless the density has a maximum there.", "The values leave out spin–orbit coupling."], "structure": {"cell": {"a": 3.289, "b": 11.049, "c": 11.644}, "sites": [["Hf", "4a", 0, 0, 0], ["Hf", "4c", 0, 0.4227, 0.25], ["Hf", "8f", 0, 0.2632, 0.6078], ["Pd", "4c", 0, 0.1117, 0.25], ["N", "8f", 0, 0.3664, 0.0595]], "relaxed_in": "r²SCAN", "starting_structure": "a calculated one from the Alexandria database"}, "values": {"mean_charges_e": {"Hf": 1.56, "Pd": -2.2, "N": -2.01}, "charges_of_unlike_sites_e": {"Hf1": 1.76, "Hf2": 1.21, "Hf3": 1.63}, "mean_basin_volumes_Å3": {"Hf": 14.0, "Pd": 24.6, "N": 12.6}}, "ground_state": {"method": "r²SCAN", "program": "our DFT code", "energy_above_hull_meV_per_atom": 27, "magnetic_order": "none"}, "run_times": {"this_property": ["Our DFT code, r²SCAN single point with Bader charges (14 atoms, 450 k-points): 52 s on 16 vCPUs (Intel Xeon)."]}}